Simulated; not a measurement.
{"formula": "NbCo5", "space_group": "F-43m", "property": "magnetic moments under pressure", "method": {"name": "r²SCAN, from cells of slightly less and more volume with the shape and atoms relaxed, at 0 K", "program": "dft", "known_error": "In our tests of r²SCAN on three strongly magnetic metals, the net moment's fall with pressure was within 12% of the measured one in two of them, but three times too small in YFe₂, and in 29 crystals whose d ln m/d ln V was 1 or more, another meta-GGA found no magnetic order in half, and typically differed by a factor of two in the rest."}, "notes": ["The remaining notes are on the crystal's structure and ground state.", "r²SCAN puts the magnetic metals Cr, Fe and Co too low in energy beside many of their compounds, so one that has been made can seem unstable, most of all where that element is among its competing phases.", "r²SCAN can give a metal moments that are too large, or that the real one lacks, and can choose the wrong order."], "structure": {"cell": {"a": 6.603}, "sites": [["Nb", "4a", 0, 0, 0], ["Co", "4c", 0.25, 0.25, 0.25], ["Co", "16e", 0.6242, 0.6242, 0.6242]], "relaxed_in": "r²SCAN", "starting_structure": "a calculated one from the Alexandria database"}, "values": {"log_moment_slope_with_log_volume": 0.81, "hydrostatic_bulk_modulus_GPa": 211}, "ground_state": {"method": "r²SCAN", "program": "dft", "energy_above_hull_meV_per_atom": 47, "magnetic_order": "ferrimagnetic"}, "notes_on_the_results": {"notes": ["With 2% less and more volume (steps of 0.02 in ln V), and the shape and atoms relaxed, in the same magnetic order, the pressure changes by +4.42 and −4.00 GPa, which is a bulk modulus of 211 GPa.", "The integral of the spin density's size, which is 1.71 μB per atom, changes by −1.69% when squeezed and by +1.55% when stretched, so d ln m/d ln V is 0.81. The net moment changes by −0.090 and +0.075 μB per formula unit."]}, "run_times": {"this_property": ["r²SCAN relaxation in a fixed cell, 3 runs (6 atoms, 11×11×11 k-mesh, spin-polarised, 1 step): 12 to 23 s each on 16 vCPUs (Intel Xeon), summing to 49 s."]}}